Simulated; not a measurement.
{"formula": "Ag2SiP2", "space_group": "I-42d", "property": "electronic permittivity and Born charges", "method": {"name": "HSE06 perturbation theory, with the ions held, on the structure from r²SCAN", "program": "dft", "known_error": "In our tests of HSE06 on 19 crystals without moments, the electronic permittivity was typically 2% from the measured one, and at worst 35% too low."}, "notes": ["The indices and the reflectance, at normal incidence, hold well below the gap and above the vibrations, and the polarisability is by Clausius and Mossotti's relation. A single permittivity is a mean over directions, and the single index and the reflectance follow from the mean electronic permittivity. The principal indices are listed lowest first, and the birefringence is their spread.", "Tensors have x along a and y in the plane of a and b, and a Born tensor is that of the atom at its site's listed position, with a row for each direction of the field.", "The structure's stability wasn't tested in HSE06."], "caution": "Some of these results are doubtful; see the notes after them.", "structure": {"cell": {"a": 6.562, "c": 8.524}, "sites": [["Ag", "8d", 0.4483, 0.25, 0.125], ["Si", "4a", 0, 0, 0], ["P", "8d", 0.8302, 0.25, 0.125]], "relaxed_in": "r²SCAN", "starting_structure": "a calculated one from the Materials Project"}, "values": {"electronic_permittivity": 11.3, "refractive_index": 3.36, "principal_refractive_indices": [3.347, 3.373, 3.373], "birefringence": 0.026, "reflectance_below_the_gap": 0.294, "electronic_polarisability_Å3_per_formula_unit": 17.0, "electronic_permittivity_tensor": [[11.4, 0, 0], [0, 11.4, 0], [0, 0, 11.2]], "born_charges_e": [{"site": "Ag", "mean": 0.66, "tensor": [[0.8, 0, 0], [0, 0.34, 0.14], [0, 0.22, 0.85]]}, {"site": "Si", "mean": 2.52, "tensor": [[2.8, 0.17, 0], [-0.17, 2.8, 0], [0, 0, 1.95]]}, {"site": "P", "mean": -1.92, "tensor": [[-1.65, 0, 0], [0, -2.29, -0.31], [0, -0.46, -1.82]]}]}, "ground_state": {"method": "r²SCAN", "program": "dft", "energy_above_hull_meV_per_atom": 0, "magnetic_order": "none"}, "notes_on_the_results": {"notes": ["Where the gap without exact exchange is narrow or closed, as it is here, HSE06's electronic permittivity can be far off.", "The remaining notes are on the crystal's structure and ground state.", "In r²SCAN, a gap as narrow as this crystal's is often half the real one, or less."]}, "run_times": {"this_property": ["HSE06 single point (10 atoms, 75 k-points): 20 s on 16 vCPUs (AMD EPYC).", "HSE06 DFPT permittivity and Born charges with their ground state (10 atoms, 75 k-points, 384-point k-mesh for the field's response in a reduced basis, 640-point k-mesh for the sum of the electric susceptibility, 2×2×2 k-mesh for the exact exchange in that response): 36 min on 32 vCPUs (Intel Xeon).", "Together these used 19 vCPU-hours."]}}